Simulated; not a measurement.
{"formula": "Rb2Y2PaTe6", "space_group": "C2/m", "property": "relaxed structure and formation energy", "method": {"name": "r²SCAN+rVV10", "program": "dft", "known_error": "On compounds of Pa to Cm in our tests, with or without rVV10, it missed over 50 measured formation enthalpies by 0.07 to 0.08 eV per atom and 147 volumes by 2.2% on average. Its competing phases and elements may have used any of our builds. Put on one zero, their energies agreed within 0.13 meV per atom in nine of ten, but about one magnetic run in fifty ended in another state."}, "notes": ["A learned potential took the relaxation's first steps, and DFT finished it. No distortion of lower symmetry was looked for, except any that an order of spins or orbitals brings, so the crystal may be unstable against one.", "The values with spin–orbit coupling rest on a further run, with no atom moved and the spins started along c. All the others leave it out. With Pa to Cm we haven't tested the coupling's effect on the formation energy against measurement, and it can differ much between functionals and between programs.", "The hull is built from a list of measured and predicted phases of these elements, in the same method. Most of those were relaxed by a learned potential and then loosely by DFT, which in a few left the potential's cell as it was.", "In our tests the cohesive energies of 22 transition metals missed by 0.4 eV per atom on average, and a compound carries its elements' errors in proportion.", "In our tests the cohesive energies of Th to Cm missed by up to 1 eV per atom.", "A label such as Te1 counts that element's sites, in the structure's order.", "The formation energy is relative to bcc Rb, hcp Y (ferromagnetic in r²SCAN+rVV10, unlike the real metal; the moments lower that metal by about 40 meV per Y atom), tetragonal Pa and trigonal Te.", "Our list of phases has no other structure of this formula, so none was compared.", "Few compounds of Pa have been made, so a missing competing phase is likelier than usual.", "A partly filled 5f shell has several states in r²SCAN, and a calculation can end in one that is up to 0.1 eV per atom above the lowest, with another gap and another ranking of the magnetic orders.", "The moments on protactinium are the spins alone, without the orbital moment, which opposes the spin and is usually as large or larger. The real moments on protactinium, and their order, may be quite different, or they may vanish.", "Protactinium has no stable isotope, so this crystal is radioactive.", "With moments on an open 5f shell, the gap in r²SCAN+rVV10 was typically one to two thirds of HSE06's in our tests, both without spin–orbit coupling, which may narrow them.", "With spin–orbit coupling a gap in r²SCAN+rVV10 is usually too narrow, so it needn't be nearer the real one than the gap without.", "r²SCAN+rVV10 can choose the wrong magnetic order, or give one to a crystal that really has none."], "caution": "Some of these results are doubtful; see the notes after them.", "structure": {"cell": {"a": 7.673, "b": 13.297, "c": 8.985, "beta": 106.62}, "sites": [["Rb", "4g", 0, 0.1664, 0], ["Y", "4h", 0, 0.3325, 0.5], ["Pa", "2c", 0, 0, 0.5], ["Te", "4i", 0.2683, 0, 0.2989], ["Te", "8j", 0.2356, 0.1655, 0.7023]], "relaxed_in": "r²SCAN+rVV10", "before_relaxation": {"source": "a calculated one from the Alexandria database", "space_group": "C2/m", "cell": {"a": 7.715, "b": 13.352, "c": 9.181, "beta": 106.45}, "sites": [["Rb", "4g", 0, 0.167, 0], ["Y", "4h", 0, 0.3325, 0.5], ["Pa", "2c", 0, 0, 0.5], ["Te", "4i", 0.267, 0, 0.3028], ["Te", "8j", 0.2336, 0.1651, 0.6985]]}}, "values": {"formation_energy_eV_per_atom": -1.484, "energy_above_hull_meV_per_atom": 8, "cohesive_energy_eV_per_atom": 4.41, "band_gap_eV": 0.82, "gap_is_direct": true, "least_direct_gap_eV": 0.82, "density_g_per_cm3": 5.09, "volume_Å3_per_atom": 39.93, "magnetic_order": "ferromagnetic", "kind_of_order_is_decided_in_this_method": false, "net_moment_μB_per_formula_unit": 1.0, "formation_energy_with_spin_orbit_eV_per_atom": -1.478, "band_gap_with_spin_orbit_eV": 0.65, "dimensions_of_bonding": 3, "is_polar": false, "nearest_neighbours_Å": {"Pa–Te": 3.09, "Y–Te": 3.09, "Rb–Te": 3.63}, "neighbours": {"Rb": "6 Te at 3.63 Å [RbTe₆ octahedron, angles 76 to 105°]", "Y": "6 Te (4 at 3.09 and 2 at 3.10 Å) [YTe₆ octahedron]", "Pa": "6 Te (4 at 3.09 and 2 at 3.10 Å) [PaTe₆ octahedron]", "Te1": "2 Y at 3.09 Å, 1 Pa at 3.10 Å and 2 Rb at 3.63 Å", "Te2": "2 Y at 3.09 and 3.10 Å, 1 Pa at 3.09 Å and 2 Rb at 3.63 Å"}, "lowest_mixture_of_other_formulas": [{"formula": "RbYTe2", "space_group": "R-3m", "share_of_atoms": 0.727, "formation_energy_eV_per_atom": -1.66, "structure_is_by_analogy": true}, {"formula": "PaTe2", "space_group": "Immm", "share_of_atoms": 0.273, "formation_energy_eV_per_atom": -1.044, "structure_is_by_analogy": true}], "energy_above_that_mixture_meV_per_atom": 8}, "notes_on_the_results": {"notes": ["Through its 6 Te, Y shares edges with 3 Y and 3 Pa. Through its 6 Te, Pa shares edges with 6 Y. That count leaves out Rb.", "The relaxed crystal is itself among the listed phases, one from Alexandria.", "The magnetic order is undecided, since the lowest states are too close to rank with confidence. The spins lie 7.7 Å or more apart and hardly couple, so they would be paramagnetic at all but the lowest temperatures.", "The band gap is direct, at the zone-boundary point k = (0, 1, 0). Both edges of the gap belong to the majority spin. The valence bands are as high at Γ, to within 0.01 eV. The conduction bands are as low at the zone-boundary point k = (0.5, 0.5, −0.5), to within 0.01 eV. Here k is in the reciprocal axes of the conventional cell.", "Spin–orbit coupling changes the gap by at most a third, and on average narrows the direct gaps by under a third of the least one, so the bands are taken not to be inverted by it."]}, "run_times": {"relaxation_and_ground_state": ["The learned potential PET-MAD, first guess at the structure, which DFT may not use (11 atoms): 12 s on 4 vCPUs (AMD EPYC).", "r²SCAN+rVV10 single point, 2 runs (11 atoms): 9 s (48 k-points, light settings) and 23 s (3×3×3 k-mesh, spin-polarised) on 4 vCPUs (AMD EPYC).", "r²SCAN+rVV10 single point, 9 runs (spin-polarised): from 9 s (11 atoms, 4×4×4 k-mesh, light settings) to 40 s (22 atoms, 32 k-points, light settings) on 16 vCPUs, summing to 3.5 min.", "r²SCAN+rVV10 relaxation, 3 runs (spin-polarised): from 28 s (11 atoms, 100 k-points, 2 steps) to 65 s (22 atoms, 50 k-points, 2 steps) on 16 vCPUs (Intel Xeon), summing to 2.1 min.", "r²SCAN+rVV10 single point with band energies, 4 runs (11 atoms, spin-polarised): from 21 s (100 k-points, bands at 30 k-points) to 29 s (100 k-points, bands at 42 k-points) on 16 vCPUs, summing to 99 s.", "r²SCAN+rVV10+SOC single point with band energies, 2 runs (11 atoms, 30 k-points): 18 s (bands at 13 k-points) and 41 s (with a search for the band edges over many further k-points) on 16 vCPUs.", "Together these used 2.2 vCPU-hours."]}}